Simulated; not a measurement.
{"formula": "Rb2MgNp3O12", "space_group": "R-3m", "property": "relaxed structure and formation energy", "method": {"name": "r²SCAN", "program": "dft", "known_error": "On compounds of Pa to Cm in our tests, with or without rVV10, it missed over 50 measured formation enthalpies by 0.07 to 0.08 eV per atom and 147 volumes by 2.2% on average."}, "notes": ["A learned potential took the relaxation's first steps, and DFT finished it. No distortion of lower symmetry was looked for, except any that an order of spins or orbitals brings, so the crystal may be unstable against one.", "The values with spin–orbit coupling rest on a further run, with no atom moved and the spins started along c. All the others leave it out. With Pa to Cm we haven't tested the coupling's effect on the formation energy against measurement, and it can differ much between functionals and between programs.", "The hull is built from a list of measured and predicted phases of these elements, in the same method. Most of those were relaxed by a learned potential and then loosely by DFT, which in a few left the potential's cell as it was.", "In our tests the cohesive energies of Th to Cm missed by up to 1 eV per atom.", "A label such as O1 counts that element's sites, in the structure's order.", "The formation energy is relative to bcc Rb, hcp Mg, α-Np and O₂ molecules.", "Our list of phases has no other structure of this formula, so none was compared.", "A partly filled 5f shell has several states in r²SCAN, and a calculation can end in one that is up to 0.1 eV per atom above the lowest, with another gap and another ranking of the magnetic orders.", "The moments on neptunium are the spins alone, without the orbital moment, which opposes the spin and is usually as large or larger. The real moments on neptunium, and their order, may be quite different, or they may vanish.", "Neptunium has no stable isotope, so this crystal is radioactive.", "Its two gaps alone don't show whether spin–orbit coupling has inverted the bands.", "With spin–orbit coupling a gap in r²SCAN is usually too narrow, unless the bands are inverted, so it needn't be nearer the real one than the gap without.", "r²SCAN can choose the wrong magnetic order, or give one to a crystal that really has none."], "caution": "Some of these results are doubtful; see the notes after them.", "structure": {"cell": {"a": 7.87, "c": 17.439}, "sites": [["Rb", "6c", 0, 0, 0.3738], ["Mg", "3a", 0, 0, 0], ["Np", "9d", 0.5, 0, 0.5], ["O", "18h", 0.126, 0.874, 0.9349], ["O", "18h", 0.1293, 0.8707, 0.1934]], "relaxed_in": "r²SCAN", "before_relaxation": {"source": "a calculated one from the Alexandria database", "space_group": "R-3m", "cell": {"a": 7.912, "c": 17.791}, "sites": [["Rb", "6c", 0, 0, 0.3746], ["Mg", "3a", 0, 0, 0], ["Np", "9d", 0.5, 0, 0.5], ["O", "18h", 0.1271, 0.8729, 0.9349], ["O", "18h", 0.1291, 0.8709, 0.1917]]}}, "values": {"formation_energy_eV_per_atom": -2.729, "energy_above_hull_meV_per_atom": 44, "cohesive_energy_eV_per_atom": 5.53, "band_gap_eV": 0.59, "gap_is_direct": true, "least_direct_gap_eV": 0.59, "density_g_per_cm3": 5.85, "volume_Å3_per_atom": 17.32, "magnetic_order": "ferromagnetic", "kind_of_order_is_decided_in_this_method": false, "net_moment_μB_per_formula_unit": 1.0, "formation_energy_with_spin_orbit_eV_per_atom": -2.784, "band_gap_with_spin_orbit_eV": 0.38, "dimensions_of_bonding": 3, "is_polar": false, "nearest_neighbours_Å": {"Np–O": 1.86, "Mg–O": 2.06, "Rb–O": 3.28}, "neighbours": {"Rb": "12 O at 3.28 to 3.85 Å [6 more O at 4.00 Å]", "Mg": "6 O at 2.06 Å [MgO₆ octahedron]", "Np": "6 O (2 at 1.86 and 4 at 2.12 Å, the nearest two 180° apart) [NpO₆ octahedron, uneven bonds]", "O1": "1 Np at 1.86 Å, 1 Mg at 2.06 Å and 1 Rb at 3.37 Å", "O2": "2 Np at 2.12 Å (137° apart) and 3 Rb (1 at 3.28, 1 at 3.61 and 1 at 3.85 Å)"}, "shortest_distances_of_other_pairs_Å": {"Mg–Np": 3.69, "Np–Np": 3.93}, "lowest_mixture_of_other_formulas": [{"formula": "Rb2Np2O7", "space_group": "Imma", "share_of_atoms": 0.611, "formation_energy_eV_per_atom": -2.879, "structure_is_by_analogy": true}, {"formula": "MgNpO4", "space_group": "Cmmm", "share_of_atoms": 0.333, "formation_energy_eV_per_atom": -3.034, "structure_is_by_analogy": true}, {"formula": "O2", "space_group": "C2/m", "share_of_atoms": 0.056, "formation_energy_eV_per_atom": -0.028, "structure_is_from": "the Materials Project"}], "energy_above_that_mixture_meV_per_atom": 44}, "notes_on_the_results": {"notes": ["Through its 6 O, Mg shares corners with 6 Np. Through its 6 O, Np shares corners with 2 Mg and 4 Np (Np–O–Np 137°). That count leaves out Rb.", "The magnetic order is undecided, since the lowest states are too close to rank with confidence.", "In its magnetic order, a distortion strains the crystal by up to 0.8% and shifts atoms by up to 0.10 Å, which is averaged out in the structure that is given. Before that averaging, 2/3 of Np has 6 O (2 at 1.86, 2 at 2.06 and 2 at 2.12 Å) and 1/3 has 6 O (2 at 1.86 and 4 at 2.18 Å).", "The band gap is direct, at the zone-boundary point k = (0, 0.5, 1). Both edges of the gap belong to the majority spin. The valence bands are as high at the zone-boundary point k = (0.5, 0, 0.5), to within 0.01 eV. The conduction bands are as low at the zone-boundary point k = (0, 0, 1.5), to within 0.01 eV. r²SCAN puts the filled 5f levels of neptunium too high and the empty ones too low, so the real gap may be much wider than r²SCAN's, as it was by 1.5 to 2 eV in our tests of three dioxides. Here k is in the reciprocal axes of the conventional cell."]}, "run_times": {"relaxation_and_ground_state": ["The learned potential PET-OMat, first guess at the structure, which DFT may not use (18 atoms): 7 s on 4 vCPUs (Intel Xeon).", "r²SCAN single point, 3 runs (18 atoms): from 25 s (108 k-points, light settings) to 89 s (98 k-points, spin-polarised, light settings) on 4 vCPUs (Intel Xeon), summing to 2.6 min.", "r²SCAN single point, 13 runs (spin-polarised): from 15 s to 4.8 min (both of those: 36 atoms, 49 k-points, light settings) on 16 vCPUs, summing to 14 min.", "r²SCAN relaxation, 6 runs (spin-polarised): from 2.2 min (18 atoms, 5×5×5 k-mesh, 9 steps) to 17 min (36 atoms, 108 k-points, 10 steps) on 16 vCPUs, summing to 38 min.", "r²SCAN single point with band energies, 3 runs (18 atoms, spin-polarised): from 27 s (5×5×5 k-mesh, bands at 44 k-points) to 96 s (5×5×5 k-mesh, bands at 147 k-points) on 16 vCPUs, summing to 2.5 min.", "r²SCAN+SOC single point with band energies, 2 runs (18 atoms, 48 k-points): 85 s (bands at 16 k-points) and 12 min (with a search for the band edges over many further k-points) on 16 vCPUs.", "Together these used 18 vCPU-hours."]}}